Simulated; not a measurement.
{"formula": "Cu3Al", "space_group": "P6_3/mmc", "property": "Bader charges", "method": {"name": "r²SCAN, with Bader's analysis of the density", "program": "our DFT code", "known_error": "In our tests on over 100 crystals, our DFT code's and VASP's mean charges of an element differed by 0.01 e in the median, and by about 0.3 e at most, in perchlorates, where our DFT code's match a calculation with all the electrons."}, "notes": ["A Bader charge is not an oxidation state: in a salt it's usually smaller, and in an alloy it also counts how the atoms share the space.", "Our own script averages the atoms' charges, and gives any maximum of the density on a bond between two like atoms of a non-metal or metalloid to those atoms.", "Electrons between the atoms, as in an electride, count as an atom's unless the density has a maximum there."], "values": {"mean_charges_e": {"Cu": -0.54, "Al": 1.62}, "mean_basin_volumes_Å3": {"Cu": 13.7, "Al": 7.2}}, "structure": {"cell": {"a": 5.158, "c": 4.187}, "sites": [["Cu", "6h", 0.8344, 0.6688, 0.25], ["Al", "2c", "1/3", "2/3", 0.25]], "relaxed_in": "r²SCAN", "starting_structure": "a calculated one from the Materials Project"}, "ground_state": {"method": "r²SCAN", "program": "our DFT code", "energy_above_hull_meV_per_atom": 0, "magnetic_order": "none"}, "run_times": {"this_property": ["Our DFT code, r²SCAN single point with Bader charges (8 atoms, 1,200 k-points): 15 s on 4 vCPUs (AMD EPYC)."]}}